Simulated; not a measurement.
{"formula": "BaF2", "space_group": "Fm-3m", "property": "the electronic permittivity and Born charges in a chosen functional, on the same structure", "method": {"name": "the electrons' response, starting from the crystal as relaxed in r²SCAN", "program": "our DFT code", "settings": {"functional": "r2scan"}, "run_in": "r²SCAN", "as_run": ["Our DFT code calculated the response to a field by perturbation theory in r²SCAN, on the structure from r²SCAN."], "by_quantity": ["birefringence: r²SCAN, on the structure from r²SCAN, of the electrons alone, at long wavelengths; in size", "electronic permittivity: r²SCAN, on the structure from r²SCAN", "refractive index: r²SCAN, on the structure from r²SCAN, of the electrons alone, at long wavelengths"], "in_general": "Perturbation theory in the chosen functional, with no U, gives the electrons' response to a uniform field, with local fields and exchange and correlation. The structure and magnetic order stay the ground state's, so a difference between functionals is the electrons' alone. Against about 20 crystals' measurements, the mean permittivity in PBEsol was typically 10% high, in r²SCAN 4% high and in HSE06 2% off, more at narrow gaps. Our DFT code, or in a repeat VASP, gives the permittivity and the Born charges, and our own scripts impose the crystal's symmetry and the charges' sum rule, and take square roots for the indices."}, "notes": ["Our DFT code calculated the response to a field by perturbation theory in r²SCAN, on the structure from r²SCAN."], "values": {"electronic_permittivity_in_r²SCAN": 2.27, "refractive_index_in_r²SCAN": 1.507, "birefringence_in_r²SCAN": 0}, "structure": {"cell": {"a": 6.195}, "sites": [["Ba", "4a", 0, 0, 0], ["F", "8c", 0.25, 0.25, 0.25]], "relaxed_in": "r²SCAN", "starting_structure": "a measured one from the Crystallography Open Database"}, "notes_on_the_results": {"notes": ["Electronic permittivity ε∞, with the ions held: 2.27. Well below the gap and above the vibrations, the mean gives a refractive index of 1.507.", "Born charges in e, as means over directions: Ba +2.58, F −1.29."]}, "run_times": {"this_calculation": ["Our DFT code, r²SCAN single point (3 atoms, 6×6×6 k-mesh): 1 s on 4 vCPUs (AMD EPYC).", "Our DFT code, r²SCAN DFPT permittivity and Born charges with their ground state (3 atoms, 6×6×6 k-mesh): 5 s on 4 vCPUs (AMD EPYC).", "Together these used 24 vCPU-seconds."]}}